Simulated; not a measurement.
{"formula": "MgCd4Te5", "space_group": "I-4m2", "property": "shifts of the vibrations at Γ with pressure", "method": {"name": "harmonic modes at Γ, from force constants by displacements in r²SCAN+rVV10, in cells with 2% less and more volume, with the shape and atoms relaxed", "program": "The DFT code, with our own scripts for the modes and their slopes", "known_error": "In our tests on 14 insulators without moments, half of 62 measured slopes, all under 10 cm⁻¹ per GPa, were met within 0.4, and nine in ten within 1.1."}, "notes": ["A Grüneisen parameter is −d ln ν/d ln V, and a slope is that times the frequency over the bulk modulus, both at zero pressure and 0 K.", "Under 50 cm⁻¹ neither a Grüneisen parameter nor a slope counts as a value, since a small error in the forces can change them much.", "In our tests, two codes' Grüneisen parameters differed by up to 0.15 for lines above 170 cm⁻¹, and mostly by up to 0.4 for those from 90 to 150, and none under 90 was compared. For a line near 90 cm⁻¹ that pressure softens fast, they were −5.9 and −4.4.", "Polar modes are taken at their transverse frequencies.", "The values leave out spin–orbit coupling.", "The remaining notes are on the crystal's structure and ground state.", "The gap in r²SCAN+rVV10 is typically 20 to 30% too narrow, by our tests.", "With spin–orbit coupling a gap in r²SCAN+rVV10 is usually too narrow, so it needn't be nearer the real one than the gap without."], "caution": "Some of these results are doubtful; see the notes after them.", "values": {"highest_mode_slope_cm-1_per_GPa": 7.5, "highest_mode_gruneisen_parameter": 1.15, "least_gruneisen_parameter_of_modes_from_50_cm-1": 1.15, "modes": [{"frequency_cm-1": 29, "symmetry": "E", "allowed_in": "Raman and infrared", "gruneisen_parameter": null, "slope_cm-1_per_GPa": null, "kinetic_energy_and_motion": "Cd 53%, Te 47%"}, {"frequency_cm-1": 31, "symmetry": "E", "allowed_in": "Raman and infrared", "gruneisen_parameter": null, "slope_cm-1_per_GPa": null, "kinetic_energy_and_motion": "Cd 51%, Te 48%"}, {"frequency_cm-1": 33, "symmetry": "E", "allowed_in": "Raman and infrared", "gruneisen_parameter": null, "slope_cm-1_per_GPa": null, "kinetic_energy_and_motion": "Cd 60%, Te 40%"}, {"frequency_cm-1": 44, "symmetry": "E", "allowed_in": "Raman and infrared", "gruneisen_parameter": null, "slope_cm-1_per_GPa": null, "kinetic_energy_and_motion": "Te 72%, Cd 15%"}, {"frequency_cm-1": 59, "symmetry": "A1", "allowed_in": "Raman", "gruneisen_parameter": 1.3, "slope_cm-1_per_GPa": 1.9, "kinetic_energy_and_motion": "Te 53%, Cd 47%"}, {"frequency_cm-1": 65, "symmetry": "B2", "allowed_in": "Raman and infrared", "gruneisen_parameter": 1.4, "slope_cm-1_per_GPa": 2.2, "kinetic_energy_and_motion": "Te 62%, Cd 34%"}, {"frequency_cm-1": 109, "symmetry": "A1", "allowed_in": "Raman", "gruneisen_parameter": 1.3, "slope_cm-1_per_GPa": 3.4, "kinetic_energy_and_motion": "Te 55%, Cd 45%"}, {"frequency_cm-1": 118, "symmetry": "B2", "allowed_in": "Raman and infrared", "gruneisen_parameter": 1.4, "slope_cm-1_per_GPa": 3.9, "kinetic_energy_and_motion": "Te 77%, Cd 21%"}, {"frequency_cm-1": 140, "symmetry": "E", "allowed_in": "Raman and infrared", "gruneisen_parameter": 1.9, "slope_cm-1_per_GPa": 6.3, "kinetic_energy_and_motion": "Te 52%, Cd 48%; stretches Cd–Te"}, {"frequency_cm-1": 142, "symmetry": "E", "allowed_in": "Raman and infrared", "gruneisen_parameter": 1.8, "slope_cm-1_per_GPa": 6.2, "kinetic_energy_and_motion": "Te 51%, Cd 49%; stretches Cd–Te"}, {"frequency_cm-1": 142, "symmetry": "B2", "allowed_in": "Raman and infrared", "gruneisen_parameter": 1.6, "slope_cm-1_per_GPa": 5.4, "kinetic_energy_and_motion": "Te 50%, Cd 50%; stretches Cd–Te"}, {"frequency_cm-1": 143, "symmetry": "A1", "allowed_in": "Raman", "gruneisen_parameter": 1.2, "slope_cm-1_per_GPa": 4.2, "kinetic_energy_and_motion": "Cd 55%, Te 45%; stretches Cd–Te"}, {"frequency_cm-1": 145, "symmetry": "E", "allowed_in": "Raman and infrared", "gruneisen_parameter": 1.9, "slope_cm-1_per_GPa": 6.7, "kinetic_energy_and_motion": "Te 57%, Cd 43%; stretches Cd–Te"}, {"frequency_cm-1": 147, "symmetry": "E", "allowed_in": "Raman and infrared", "gruneisen_parameter": 2.0, "slope_cm-1_per_GPa": 7.0, "kinetic_energy_and_motion": "Te 60%, Cd 40%; stretches Cd–Te"}, {"frequency_cm-1": 154, "symmetry": "B2", "allowed_in": "Raman and infrared", "gruneisen_parameter": 1.3, "slope_cm-1_per_GPa": 4.7, "kinetic_energy_and_motion": "Cd 55%, Te 44%; stretches Cd–Te"}, {"frequency_cm-1": 162, "symmetry": "A1", "allowed_in": "Raman", "gruneisen_parameter": 1.2, "slope_cm-1_per_GPa": 4.7, "kinetic_energy_and_motion": "Cd 53%, Te 47%; stretches Cd–Te"}, {"frequency_cm-1": 242, "symmetry": "E", "allowed_in": "Raman and infrared", "gruneisen_parameter": 1.92, "slope_cm-1_per_GPa": 11.2, "kinetic_energy_and_motion": "Mg 83%, Te 17%; stretches Mg–Te"}, {"frequency_cm-1": 271, "symmetry": "B2", "allowed_in": "Raman and infrared", "gruneisen_parameter": 1.15, "slope_cm-1_per_GPa": 7.5, "kinetic_energy_and_motion": "Mg 91%; stretches Mg–Te"}], "bulk_modulus_GPa": 42, "percent_change_of_axes_for_1_percent_of_volume": {"a": 0.33, "c": 0.34}}, "structure": {"cell": {"a": 4.602, "c": 32.477}, "sites": [["Mg", "2a", 0, 0, 0], ["Cd", "4e", 0, 0, 0.1997], ["Cd", "4e", 0, 0, 0.4009], ["Te", "2c", 0, 0.5, 0.25], ["Te", "4f", 0, 0.5, 0.0484], ["Te", "4f", 0, 0.5, 0.6494]], "relaxed_in": "r²SCAN+rVV10", "starting_structure": "a calculated one, made by putting other elements into a structure from the Materials Project or the Crystallography Open Database and relaxing it with the learned potential PET-OMat"}, "ground_state": {"method": "r²SCAN+rVV10", "program": "dft", "energy_above_hull_meV_per_atom": 1, "magnetic_order": "none"}, "notes_on_the_results": {"notes": ["Its harmonic spectrum, by frozen waves, leaves it unsettled whether any mode is imaginary."]}, "run_times": {"this_property": ["r²SCAN+rVV10 relaxation in a fixed cell, 5 runs (10 atoms, 128 k-points): from 11 s (1 step) to 19 s (3 steps) on 16 vCPUs (AMD EPYC), summing to 70 s.", "r²SCAN+rVV10 finite-difference Γ-point phonons with their ground state, 4 runs (10 atoms): from 1.7 min (81 k-points) to 5.3 min (256 k-points) on 16 vCPUs, summing to 15 min.", "Together these used 4.4 vCPU-hours."]}}